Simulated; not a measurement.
{"formula": "YAl3N4", "space_group": "Cm", "property": "a dopant's or impurity's charge states, levels and formation energy", "of": {"defect": "Sn on Al's site", "site": ["Al", "2a", 0.2359, 0, 0.8852]}, "series": ["Guests on Al's site in YAl3N4 (Cm)", "Sn on Al's site in different crystals"], "results": {"r²SCAN": {"method": {"name": "r²SCAN supercell at one k-point, searched from several starting structures in PBEsol, corrected for its size, and set against HSE06's band edges, with the energies of the states that are stable or nearly so from a larger supercell of 144 atoms", "program": "VASP 6.6.1 for the supercells and the alignment of the band edges, and our DFT code for the host's permittivities, gap in HSE06 and competing phases, with our own scripts for the search, the relaxations and the size correction", "known_error": "As it's run here, 16 levels of single donors were 0.12 eV from measured ones on average, or 39% of their mean depth. It gave no value for 4 more, which may be the harder ones. The tests of the method as it's run here weren't blind: the calculation, and our rules for which values count, were refined after results on those cases had been seen, though nothing was fitted to them. With earlier builds and no larger supercell, a blind test missed our pass mark on 20 donors, whose depths were 0.15 eV from measured ones on average (75% of the mean depth). Formation energies were checked only for 8 interstitial 3d metals in Si, and were 0.43 eV (16%) from measured ones on average, and mostly too low.", "formation_energies": "They are VASP's, all lowered by 0.06 eV, which is our DFT code's difference from it on single points at a charge of +1, each with its own elements. That is because VASP's PAW files here are lighter."}, "values": {"host_band_gap_in_HSE06_eV": 3.71, "stable_charges": null, "transition_levels": [{"charges": "+1/0", "above_valence_band_eV": null, "below_conduction_band_eV": null}, {"charges": "0/-1", "above_valence_band_eV": null, "below_conduction_band_eV": null}], "formation_energy_with_fermi_level_at_valence_band_top_eV": {"+1": -1.16, "0": null, "-1": 4.43, "-2": 8.23, "-3": 12.05}, "formation_energy_with_fermi_level_in_mid_gap_eV": null, "growth_for_these_energies": {"favours_the_defect": "most", "chemical_potentials_from_elements_at_0_K_eV": {"Sn": 0.0, "Al": -2.23}, "in_equilibrium_with": ["the phases into which the crystal would decompose, in its place", "N₂ gas at 1000 K and 1 bar", "elemental Sn", "solid AlN from the Materials Project"]}, "unpaired_electrons": {"+1": 0, "0": 1, "-1": 0}}, "bader_charges": {"method": "Bader's partition of r²SCAN's density in our DFT code, on VASP's structures and spins, in units of e. They are usually much smaller than formal charges.", "by_the_cell's_charge": {"+1": {"guest": 1.92, "atom_that_it_replaces": 2.47, "nearest_neighbours": [{"element": "N", "count": 4, "mean_charge": -2.09, "in_the_perfect_crystal": -2.39}]}, "−1": {"guest": 0.99, "atom_that_it_replaces": 2.47, "nearest_neighbours": [{"element": "N", "count": 3, "mean_charge": -2.18, "in_the_perfect_crystal": -2.39}]}}}, "second_code": {"method": "Our DFT code repeated the stable states in r²SCAN as single points on VASP's structures and spins, with its own PAW files and its own energies of the elements. It then searched each for a lower electronic state, with the spin free and the atoms held. The structures, the band edges, any change in a larger supercell and any hydrogen-like estimate are taken from the first calculation, so those aren't checked. For a localised carrier only the closed shell at its structure was repeated, since its energy is taken from that.", "search_by_charge": {"+1": "It found no state more than 0.05 eV lower.", "−1": "It found no state more than 0.05 eV lower."}}}, "HSE06": {"method": {"name": "HSE06 supercell at one k-point, with the atoms relaxed from where r²SCAN left them after a search in PBEsol, and corrected for its size, with r²SCAN's changes of energy in a larger supercell of 144 atoms", "program": "Our DFT code, after the semilocal runs in VASP 6.6.1, with our own scripts for the search, the relaxations and the size correction", "known_error": "As it's run here, 19 levels of single donors were 0.10 eV from measured ones on average, or 32% of their mean depth. It gave no value for 1 more, which may be the harder ones. The tests of the method as it's run here weren't blind: the calculation, and our rules for which values count, were refined after results on those cases had been seen, though nothing was fitted to them. With an earlier build of VASP, no larger supercell and the atoms held, a blind test missed our pass mark on 20 donors, whose depths were 0.13 eV from measured ones on average (59% of the mean depth)."}, "values": {"host_band_gap_eV": 3.73, "stable_charges": [1, -1], "transition_levels": [{"charges": "+1/-1", "above_valence_band_eV": 2.8, "below_conduction_band_eV": 0.93}]}}, "DD-RSH-CAM": {"method": {"name": "DD-RSH-CAM supercell at one k-point, with the atoms relaxed from where r²SCAN left them after a search in PBEsol, and corrected for its size, with r²SCAN's changes of energy in a larger supercell of 144 atoms", "program": "Our DFT code, after the semilocal runs in VASP 6.6.1, with our own scripts for the search, the relaxations and the size correction", "known_error": "As it's run here, 20 levels of single donors were 0.15 eV from measured ones on average, or 50% of their mean depth, and mostly too deep. The tests of the method as it's run here weren't blind: the calculation, and our rules for which values count, were refined after results on those cases had been seen, though nothing was fitted to them. With an earlier build of VASP, no larger supercell and the atoms held, a blind test missed our pass mark on 17 donors, whose depths were 0.19 eV from measured ones on average (79% of the mean depth)."}, "values": {"host_band_gap_eV": 4.26, "stable_charges": [1, -1, -3], "further_charges_may_be_stable": true, "transition_levels": [{"charges": "+1/-1", "above_valence_band_eV": 3.29, "below_conduction_band_eV": 0.96}, {"charges": "-1/-3", "above_valence_band_eV": 4.19, "below_conduction_band_eV": 0.07}]}}}, "agreement": "The functionals HSE06 and DD-RSH-CAM agree that this defect can turn positive (a donor level) or negative (an acceptor level), but not on its charges: in HSE06 it is stable at a charge of +1 and −1; in DD-RSH-CAM at +1, −1 and −3. A level counts here however deep it is, and needn't dope the crystal. Further charges may be stable in DD-RSH-CAM. The defect has no settled list of charges in r²SCAN. The one level that can be compared is (+1/−1): HSE06 and DD-RSH-CAM put it 75% and 77% of the way up their gaps, and differ by 2% of the gap. Levels that aren't settled in r²SCAN are left out of this comparison, and may differ more. These results aren't independent: the hybrids start from r²SCAN's structures and spins, or from each other's, and try no other charge, and r²SCAN takes HSE06's band edges.", "formation_energy_from_the_elements_in_mid_gap": {"about": "The guest comes from its element at 0 K, and any atom that it replaces returns to its own, so no compound limits their chemical potentials. The Fermi level is in the middle of HSE06's gap, and each method has its own lowest charge there. The elements have r²SCAN's structures and magnetic orders in each method, but for weak moments and moves worth under 0.05 eV, and any change that r²SCAN found in a larger supercell is added in each. Unless it's noted otherwise, the r²SCAN and rev-vdW-DF2 values are VASP's, shifted by our DFT code's difference from it on single points in r²SCAN. The HSE06 value comes from the same code and supercells as its levels, with no dispersion forces. The rev-vdW-DF2 value comes from single points in VASP on r²SCAN's structures and spins, at each charge within 0.5 eV of the lowest in r²SCAN. HSE06's and rev-vdW-DF2's formation energies haven't been checked against measurements.", "r²SCAN": {"no_value": "It isn't settled in this method."}, "HSE06": {"program": "our DFT code", "charge": 1, "energy_eV": 2.92, "by_charge_with_fermi_level_at_valence_band_top_eV": {"+1": 1.05, "−1": 6.65}}, "rev-vdW-DF2": {"no_value": "It isn't settled in this method."}}, "explaining_quantities": {"about": "These are for the first supercell, and the charges that came out stable, except those whose energy is only an estimate. Each functional relaxes from the last one's structure, and stops once it's predicted to gain under 8 meV more (16 in r²SCAN, after its first step), so distances may be a few hundredths of an Å off its own minimum, or still the last one's. One k-point can split bonds that should be equal, by as much as 6% for a soft centre in a narrow gap, and so a splitting of that size doesn't show a real distortion. A guest's move off its site may be false too. Orbitals are Kohn–Sham ones at the supercell's one k-point, which misses the band edges, and count from that functional's own valence-band top with no correction for the cell's charge, so they aren't transition levels. The nearest atoms needn't all be bonded.", "host_band_edges_on_r²SCAN's_structure_with_the_mean_potentials_aligned": {"r²SCAN": {"valence_band_top_eV": 0.0, "conduction_band_bottom_eV": 2.99}, "HSE06": {"valence_band_top_eV": -0.67, "conduction_band_bottom_eV": 3.04}}, "host_static_permittivity_in_r²SCAN_principal_values": [9.7, 9.8, 11.6], "r²SCAN": {"moments_and_shares": "within VASP's atomic spheres", "nearest_atoms_of_the_replaced_atom_Å": {"N": [1.91, 1.93, 1.93, 2.06]}, "by_charge": {"+1": {"is_settled": false, "no_atom_moved_in_this_functional": true, "nearest_atoms_Å": {"N": [2.08, 2.08, 2.08, 2.16]}, "guest_off_its_site_Å": 0.04, "largest_move_of_a_host_atom_Å": 0.14, "the_cell's_moment_μB": 0, "highest_filled_orbital": {"eV": -0.05, "percent_on_the_guest": 0}, "lowest_empty_orbital": {"eV": 3.07, "percent_on_the_guest": 23}}, "0": {"is_settled": false, "nearest_atoms_Å": {"N": [2.13, 2.14, 2.19, 2.54]}, "guest_off_its_site_Å": 0.08, "largest_move_of_a_host_atom_Å": 0.5, "percent_of_the_trapped_carrier_on_the_guest": 30}, "-1": {"is_settled": false, "nearest_atoms_Å": {"N": [2.18, 2.18, 2.33], "Y": [3.01]}, "guest_off_its_site_Å": 0.15, "largest_move_of_a_host_atom_Å": 1.04, "the_cell's_moment_μB": 0, "highest_filled_orbital": {"eV": 1.2, "percent_on_the_guest": 26}, "lowest_empty_orbital": {"eV": 3.54, "percent_on_the_guest": 15}}}}, "HSE06": {"moments_and_shares": "Hirshfeld's and Voronoi's, in our DFT code", "nearest_atoms_of_the_replaced_atom_Å": {"N": [1.91, 1.93, 1.93, 2.07]}, "by_charge": {"+1": {"nearest_atoms_Å": {"N": [2.07, 2.07, 2.07, 2.14]}, "guest_off_its_site_Å": 0.05, "largest_move_of_a_host_atom_Å": 0.13, "the_cell's_moment_μB": 0, "highest_filled_orbital": {"eV": -0.05, "percent_on_the_guest": 0}, "lowest_empty_orbital": {"eV": 4.03, "percent_on_the_guest": 15}}, "-1": {"nearest_atoms_Å": {"N": [2.18, 2.18, 2.29], "Y": [3.0]}, "guest_off_its_site_Å": 0.15, "largest_move_of_a_host_atom_Å": 1.06, "the_cell's_moment_μB": 0, "highest_filled_orbital": {"eV": 1.44, "percent_on_the_guest": 25}, "lowest_empty_orbital": {"eV": 4.32, "percent_on_the_guest": 14}}}}, "DD-RSH-CAM": {"moments_and_shares": "Hirshfeld's and Voronoi's, in our DFT code", "nearest_atoms_of_the_replaced_atom_Å": {"N": [1.91, 1.93, 1.93, 2.07]}, "by_charge": {"+1": {"nearest_atoms_Å": {"N": [2.07, 2.07, 2.07, 2.14]}, "guest_off_its_site_Å": 0.05, "largest_move_of_a_host_atom_Å": 0.13, "the_cell's_moment_μB": 0, "highest_filled_orbital": {"eV": -0.06, "percent_on_the_guest": 0}, "lowest_empty_orbital": {"eV": 4.71, "percent_on_the_guest": 13}}, "-1": {"nearest_atoms_Å": {"N": [2.18, 2.18, 2.29], "Y": [3.02]}, "guest_off_its_site_Å": 0.16, "largest_move_of_a_host_atom_Å": 1.07, "the_cell's_moment_μB": 0, "highest_filled_orbital": {"eV": 1.59, "percent_on_the_guest": 27}, "lowest_empty_orbital": {"eV": 5.0, "percent_on_the_guest": 12}}, "-3": {"nearest_atoms_Å": {"N": [2.28, 2.28, 2.8], "Y": [3.03]}, "guest_off_its_site_Å": 0.45, "largest_move_of_a_host_atom_Å": 1.02, "the_cell's_moment_μB": 0, "highest_filled_orbital": {"eV": 2.35, "percent_on_the_guest": 32}, "lowest_empty_orbital": {"eV": 4.89, "percent_on_the_guest": 12}}}}}, "structure": {"host": {"relaxed_in": "r²SCAN", "relaxed_by": "our DFT code", "cell": {"a": 11.845, "b": 3.271, "c": 5.736, "beta": 118.34}, "sites": [["Y", "2a", 0, 0, 0], ["Al", "2a", 0.2359, 0, 0.8852], ["Al", "2a", 0.4979, 0, 0.4855], ["Al", "2a", 0.7508, 0, 0.414], ["N", "2a", 0.053, 0, 0.6809], ["N", "2a", 0.3036, 0, 0.2896], ["N", "2a", 0.5731, 0, 0.2669], ["N", "2a", 0.7878, 0, 0.784]], "starting_structure": "an ordered model of a disordered alloy, made by putting other elements into a structure from the Materials Project or the Crystallography Open Database and relaxing it with the learned potential PET-OMat"}, "defect_in_r²SCAN": {"supercell_vectors_Å": [[0.0, -9.812, 0.0], [9.133, 0.0, 5.029], [-8.634, -4.906, 5.067]], "the_16_nearest_atoms_from_the_guest_by_charge_Å": {"+1, not settled": [["N", -1.74, -0.01, -1.14], ["N", 0.96, -1.75, -0.59], ["N", 0.96, 1.75, -0.59], ["N", -0.3, 0.0, 2.14], ["Al", -1.79, 1.67, -2.11], ["Al", -1.79, -1.68, -2.11], ["Y", -3.2, 0.0, 0.54], ["Al", -0.02, -3.32, -0.04], ["Al", -0.02, 3.32, -0.04], ["Al", 1.48, -1.66, -2.47], ["Al", 1.48, 1.66, -2.47], ["Y", 2.88, 1.65, 0.54], ["Y", 2.88, -1.66, 0.53], ["Al", -1.28, -1.66, 2.66], ["Al", -1.28, 1.66, 2.66], ["Al", 1.53, 0.0, 3.05]], "0, not settled": [["N", 1.05, -1.76, -0.61], ["N", 1.05, 1.76, -0.61], ["N", -1.75, 0.0, -1.32], ["N", -0.21, 0.0, 2.53], ["Y", -3.02, 0.0, 0.53], ["Al", -1.74, 1.68, -2.15], ["Al", -1.73, -1.69, -2.15], ["Al", 0.06, 3.29, -0.05], ["Al", 0.06, -3.3, -0.05], ["Al", 1.55, 1.67, -2.46], ["Al", 1.55, -1.68, -2.46], ["Y", 2.93, 1.64, 0.58], ["Al", -1.22, 1.63, 2.74], ["Y", 2.93, -1.65, 0.57], ["Al", -1.22, -1.64, 2.74], ["Al", 1.61, 0.0, 3.13]], "-1, not settled": [["N", 1.08, -1.78, -0.66], ["N", 1.11, 1.77, -0.66], ["N", -0.16, -0.03, 2.32], ["Y", -2.99, -0.02, 0.31], ["N", -2.39, -0.02, -1.84], ["Al", 0.02, 3.25, -0.18], ["Al", -1.23, 1.58, 2.57], ["Al", -1.23, -1.63, 2.57], ["Al", 0.01, -3.29, -0.18], ["Al", 1.51, 1.65, -2.53], ["Al", 1.5, -1.69, -2.53], ["Al", 1.63, -0.03, 3.02], ["Al", -1.89, 1.68, -2.34], ["Y", 3.01, 1.62, 0.51], ["Y", 3.0, -1.67, 0.51], ["Al", -1.9, -1.72, -2.35]]}}}, "notes": {"on all the methods": ["Charges from +1 to −3 were calculated, in a supercell of 72 atoms whose images lie 9.8 Å apart. There, at one mean-value k-point, away from Γ, VASP relaxed 133 defect structures with PBEsol, and then, with r²SCAN, the best at each charge that the defect held. A relaxation stops, often at its first step in the second functional, once it is predicted to gain under 4 meV more in the first or 8 meV in the second (16 after its first step), and that gain is counted. One that runs out of steps may have up to 50 meV left. The size correction (after Kumagai and Oba) uses a static permittivity of 9.7 to 11.6 by axis. Of the structures in PBEsol, 52 began from random distortions on the reported site, at charges of +1, 0, −1, −2 and −3, and one of these came to no usable end. Where PBEsol left other forms near the best there, the lowest few were relaxed in r²SCAN too. Last, seven in PBEsol began from the best structure of a nearby charge. That stage found no clearly lower state that is counted. Each of three sites of Al had its own search through the charges. The numbers here are for the site Al1, on which the defect costs least in r²SCAN, to within 0.05 eV, at a charge of 0.", "The levels on the other sites are only for information, and are from r²SCAN's energies in the first supercell, counted from HSE06's valence-band top. On Al3 it costs 0.02 eV less in mid-gap, and has (+1/0) at 2.83 eV; (0/−1) unsettled at 3.38 eV. On Al2 it costs 0.33 eV more in mid-gap, and has (+1/0) at 2.63 eV; (0/−1) unsettled at 3.51 eV.", "Only the nearest neighbours are listed, so longer bonds may be left out.", "An element's sites are numbered in the order in which the structure lists them.", "Every value leaves out spin–orbit coupling, which in r²SCAN hardly changes the host's gap.", "The host was relaxed with its symmetry kept. On a coarser k-mesh that both codes took, VASP's gap with the supercell's PAW files differs from our DFT code's in HSE06 by −0.021 eV (−0.6%), and in DD-RSH-CAM by −0.032 eV (−0.8%).", "DD-RSH-CAM's share of exact exchange comes from the electronic permittivity in r²SCAN, and wasn't made self-consistent. Fitted to the screening in the random-phase approximation on r²SCAN's bands, its inverse range is 1.39 Å⁻¹.", "The search can still miss a lower structure. In 91 settled defects of a random sample, twelve further random starting structures at each charge that they held lowered the least energy at some Fermi level by over 0.1 eV in 11, in r²SCAN's first supercell. The median of those falls was 0.4 eV (17% of the gap), and the largest 1.9 eV. Counting unstable charges too, 27 of 424 states fell by over 0.1 eV. This record's values include no such further random structures.", "To scale any error here, 0.1 eV is 2.7% of this crystal's gap in HSE06. The tests and other runs of ours that the methods' notes cite mostly used earlier builds of the programs."], "on r²SCAN": ["Aligned by the mean electrostatic potential, HSE06's valence-band top lies 0.67 eV below r²SCAN's, and its conduction-band bottom 0.05 eV above r²SCAN's, whose gap is 2.99 eV with the supercell's settings. Unless it is said below, a deep level stays put while those edges move, so its depth changes by that edge's shift.", "With r²SCAN, VASP also relaxed the states that are stable or nearly so in a larger supercell, of 144 atoms whose images lie 12.4 Å apart, and corrected them likewise. That changed their energies by −0.02 eV at +1, −0.01 eV at 0 with the electron trapped, +0.11 eV at −1, +0.02 eV at −2 and +0.02 eV at −3. The results include those changes, while the structures and the relaxation that follows a capture are the first cell's. Any other charge takes the change of the nearest one that was repeated without a trapped carrier. Counting from the valence-band top, the first cell alone gave (+1/0) at 2.56 eV; (0/−1) unsettled at 2.90 eV. Not all of that is settled.", "The charges' crossing (+1/−1) lies 2.80 eV above the valence-band top.", "At a charge of +1, it has 4 N at 2.08 to 2.16 Å, where Al had 4 N at 1.91 to 2.06 Å. At a charge of −1, it has 3 N at 2.18 to 2.33 Å, where Al had 4 N at 1.91 to 2.06 Å (of which 1 N is now 3.02 Å away), and one N atom has moved 1.0 Å away from the defect's site. At a charge of 0 the defect has the localised electron. 30% of its orbital is on one Sn, with 49% in all on four N nearby. The Sn's 4 bonds to N, of 2.08 to 2.16 Å, lengthen by between 0.05 and 0.38 Å.", "At a charge of −3 it or the atoms near it can rearrange, but the best such structure that was found misses being stable by 0.20 eV where it comes nearest: it has 3 N at 2.30 to 2.76 Å, where Al had 4 N at 1.91 to 2.06 Å (of which 1 N is now 3.26 Å away), and lies 0.5 Å off the site, and 2 N atoms have moved 0.9 to 1.0 Å away from the defect's site.", "These energies put the crystal 276 meV per atom above its competing phases of other formulas, so it is taken as level with them, which narrows the chemical potentials' range or fixes them.", "The following capture's numbers are only for information, and aren't settled, since the energy of one of its two charges isn't. At a charge of 0 the defect can capture a hole from the valence-band top, which frees 2.58 eV. The atoms then move, by 2.6 amu^½ Å in mass-weighted distance, and give 1.18 eV to phonons, so the emission peaks at 1.40 eV. Of that relaxation, 0.21 eV is the correction for the cell's size, mostly for the ions' polarisation beyond it. The motion and its forces are only those within the cell. By the forces that set off that motion, the phonons' mean energy is 49 meV, and so the Huang–Rhys factor is 24. That makes the band 0.57 eV wide at half its height in the cold, and 0.66 eV at 300 K. The two states' parabolas cross 0.41 eV up, which is the classical barrier to capture without light. Any error in HSE06's gap passes into these energies.", "At a charge of 0 the electron is loosely trapped. In our tests such ones came out up to 1.1 eV deeper than in HSE06, so that charge's energy and levels aren't settled. That charge may be the lowest in mid-gap, so the energy there isn't settled.", "These numbers aren't settled, and are only for information. The charges that came out stable are +1, 0 and −1. With the Fermi level at the valence-band top, the formation energy came out at 1.41 eV at a charge of 0. A localised carrier's energy is from an orbital of the distorted cell without it, and moves with its band edge from r²SCAN to HSE06. Counted from the valence-band top, the runs put the level (+1/0) at 2.58 eV and the level (0/−1) at 3.02 eV. In mid-gap the formation energy came out at 0.69 eV.", "N₂ is taken as no richer than at 1000 K and 1 bar, and all else is at 0 K. With the Fermi level less than 1.16 eV above the valence-band top its energy is below zero, so it would form until it had pushed the Fermi level back. No growth is in equilibrium with so unstable a crystal. ", "HSE06 often makes so wide a gap too narrow, by a few tenths of an eV or, in the widest, by over 2 eV, so levels may lie further from one edge or both than is given, and one just inside the true gap may be missed. The edges' error also passes into the formation energies of charged states, and of those with a shallow or localised carrier.", "The chemical potentials rest on energies at 0 K in r²SCAN, by our DFT code, of the elements, the host and any competing phases, each relaxed within its symmetry and searched for lower magnetic states in small cells. Those phases were picked from lists of known and predicted crystals by earlier calculations and learned potentials' estimates, so one may have been missed. Unmeasured cells that seem to be only the host with a little of the guest weren't counted."], "on HSE06": ["Our DFT code then relaxed the perfect cell and six of the defect's structures in HSE06, on the same lattice. The perfect cell's atoms moved by up to 0.01 Å, which gained 0.02 eV, and the defect's structures were given the same moves beforehand. The valence-band top and the gap of 3.73 eV are HSE06's by our DFT code for the crystal's own cell, whose atoms were relaxed likewise, but on a k-mesh and with its symmetry kept. That widened the gap by 0.02 eV.", "At each structure's end our DFT code searched for a lower electronic state, with the net spin free. The atoms were held in that search, so it can miss a state that is lower only once they have moved. For the states that count it found none more than 0.03 eV lower.", "With r²SCAN, VASP also relaxed the states that are stable or nearly so in a larger supercell, of 144 atoms whose images lie 12.4 Å apart, and corrected them likewise. That changed their energies by −0.02 eV at +1, −0.01 eV at 0, +0.11 eV at −1, +0.02 eV at −2 and +0.02 eV at −3. HSE06 wasn't run in that cell, and its energies at those charges are given the same changes. Any other charge takes the change of the nearest one that was repeated without a trapped carrier. Where its own electron is spread and not trapped, that state takes the change of the one without it.", "As the Fermi level rises through the gap, the defect's charge goes from +1 to −1. (+1/−1) lies 2.80 eV above the valence-band top and 0.93 eV below the conduction-band bottom. It takes more than one electron at once (negative U), and there the charge 0 lies 0.28 eV higher.", "Counting from the valence-band top, the study from r²SCAN's energies, in HSE06's gap of 3.71 eV on r²SCAN's structure, has (+1/0) at 2.58 eV; (0/−1) unsettled at 3.02 eV. That study's energy at a charge of 0 isn't plain r²SCAN's, whose self-interaction tends to spread a carrier. The trapped electron's energy is taken from its orbital, as calculated in the same structure without that carrier. Not all of that study's levels are settled.", "At a charge of +1, it has 4 N at 2.07 to 2.14 Å, where Al had 4 N at 1.91 to 2.07 Å. At a charge of −1, it has 3 N at 2.18 to 2.29 Å, where Al had 4 N at 1.91 to 2.07 Å (of which 1 N is now 3.03 Å away), and one N atom has moved 1.1 Å away from the defect's site.", "At a charge of −3 it can rearrange, but the best such structure that was found misses being stable by 0.03 eV where it comes nearest: it has 2 N at 2.28 Å, where Al had 4 N at 1.91 to 2.07 Å (of which 2 N are now 2.78 to 3.26 Å away), and lies 0.5 Å off the site, and 2 N atoms have moved 0.9 to 1.0 Å away from the defect's site.", "The defect's own relaxation in HSE06 gained 0.01 eV at +1, 0.01 eV at 0, 0.02 eV at −1, 0.02 eV at −2 and 0.01 eV at −3. With self-interaction taken out, the study in r²SCAN traps an electron 1.13 eV from the conduction-band bottom, at a charge of 0. Methods can differ by half an eV or more on such a carrier, even on one structure.", "The following capture's numbers are only for information, and aren't settled, since one of its two states isn't counted as stable. At a charge of −1 the defect can capture a hole from the valence-band top, which frees 2.53 eV. The atoms then move, by 4.8 amu^½ Å in mass-weighted distance, and give 0.87 eV to phonons, so the emission peaks at 1.66 eV. Of that relaxation, 0.19 eV is the correction for the cell's size, mostly for the ions' polarisation beyond it. The motion and its forces are only those within the cell. By the forces that set off that motion, the phonons' mean energy is 52 meV, and so the Huang–Rhys factor is 17. That makes the band 0.50 eV wide at half its height in the cold, and 0.57 eV at 300 K. The two states' parabolas cross 0.79 eV up, which is the classical barrier to capture without light. Any error in HSE06's gap passes into these energies. This capture is at the level (0/−1), 2.53 eV above the valence-band top and 1.20 eV below the conduction-band bottom. That isn't among the levels above, since the state at a charge of 0 misses being stable by 0.28 eV where it comes nearest. In that state, with one unpaired electron and 64% of the atoms' spin on two N and one Sn, it has 4 N at 2.12 to 2.53 Å, where Al had 4 N at 1.91 to 2.07 Å.", "HSE06 often makes so wide a gap too narrow, by a few tenths of an eV or, in the widest, by over 2 eV, so levels may lie further from one edge or both than is given, and one just inside the true gap may be missed."], "on DD-RSH-CAM": ["Our DFT code then relaxed the perfect cell and six of the defect's structures in DD-RSH-CAM, on the same lattice. The perfect cell's atoms moved by up to 0.01 Å, which gained 0.03 eV, and the defect's structures were given the same moves beforehand. The valence-band top and the gap of 4.26 eV are DD-RSH-CAM's by our DFT code for the crystal's own cell, whose atoms were relaxed likewise, but on a k-mesh and with its symmetry kept. That widened the gap by 0.04 eV. DD-RSH-CAM's share of exact exchange falls from 100% at short range to 20% at long range, which is the inverse of the crystal's electronic permittivity, and is half way between at 0.3 Å.", "At each structure's end our DFT code searched for a lower electronic state, with the net spin free. The atoms were held in that search, so it can miss a state that is lower only once they have moved. For the states that count it found none more than 0.03 eV lower.", "With r²SCAN, VASP also relaxed the states that are stable or nearly so in a larger supercell, of 144 atoms whose images lie 12.4 Å apart, and corrected them likewise. That changed their energies by −0.02 eV at +1, −0.01 eV at 0, +0.11 eV at −1, +0.02 eV at −2 and +0.02 eV at −3. DD-RSH-CAM wasn't run in that cell, and its energies at those charges are given the same changes. Any other charge takes the change of the nearest one that was repeated without a trapped carrier. Where its own electron is spread and not trapped, that state takes the change of the one without it.", "As the Fermi level rises through the gap, the defect's charge goes from +1 to −1, then −3. (+1/−1) lies 3.29 eV above the valence-band top and 0.96 eV below the conduction-band bottom. It takes more than one electron at once (negative U), and there the charge 0 lies 0.23 eV higher. (−1/−3) lies 4.19 eV above the valence-band top and 0.07 eV below the conduction-band bottom. It takes more than one electron at once, but there the charge −2 lies 0.07 eV higher, so near that a negative U isn't shown.", "Counting from the valence-band top, the study from r²SCAN's energies, in HSE06's gap of 3.7 eV, has (+1/0) at 2.58 eV; (0/−1) unsettled at 3.02 eV. That puts (+1/0) 1.13 eV below HSE06's conduction-band bottom. That study's energy at a charge of 0 isn't plain r²SCAN's, whose self-interaction tends to spread a carrier. The trapped electron's energy is taken from its orbital, as calculated in the same structure without that carrier. Not all of that study's levels are settled.", "At a charge of +1, it has 4 N at 2.07 to 2.14 Å, where Al had 4 N at 1.91 to 2.07 Å. At a charge of −1, it has 3 N at 2.18 to 2.29 Å, where Al had 4 N at 1.91 to 2.07 Å (of which 1 N is now 3.04 Å away), and one N atom has moved 1.1 Å away from the defect's site. At a charge of −3, it has 2 N at 2.28 Å, where Al had 4 N at 1.91 to 2.07 Å (of which 2 N are now 2.80 to 3.26 Å away), and lies 0.4 Å off the site, and 2 N atoms have moved 0.9 to 1.0 Å away from the defect's site.", "The defect's own relaxation in DD-RSH-CAM gained 0.01 eV at +1, 0.01 eV at 0, 0.03 eV at −1, 0.04 eV at −2 and 0.02 eV at −3. With self-interaction taken out, the study in r²SCAN traps an electron 1.13 eV from the conduction-band bottom, at a charge of 0. Methods can differ by half an eV or more on such a carrier, even on one structure.", "The following capture's numbers are only for information, and aren't settled, since one of its two states isn't counted as stable. At a charge of −1 the defect can capture a hole from the valence-band top, which frees 3.06 eV. The atoms then move, by 4.9 amu^½ Å in mass-weighted distance, and give 0.94 eV to phonons, so the emission peaks at 2.12 eV. Of that relaxation, 0.19 eV is the correction for the cell's size, mostly for the ions' polarisation beyond it. The motion and its forces are only those within the cell. By the forces that set off that motion, the phonons' mean energy is 50 meV, and so the Huang–Rhys factor is 19. That makes the band 0.51 eV wide at half its height in the cold, and 0.59 eV at 300 K. The two states' parabolas cross 1.2 eV up, which is the classical barrier to capture without light. Any error in DD-RSH-CAM's gap passes into these energies. This capture is at the level (0/−1), 3.06 eV above the valence-band top and 1.20 eV below the conduction-band bottom. That isn't among the levels above, since the state at a charge of 0 misses being stable by 0.23 eV where it comes nearest. In that state, with one unpaired electron and 66% of the atoms' spin on two N and one Sn, it has 4 N at 2.12 to 2.55 Å, where Al had 4 N at 1.91 to 2.07 Å.", "That near the conduction-band bottom, and at so high a charge, (−1/−3) may not lie in the gap at all, given the error of the correction for the cell's size."]}, "run_times": ["HSE06 single point, with a search for lower states, in our DFT code, 2 runs (72 atoms): 175 to 292 s each on 8 vCPUs (AMD EPYC).", "HSE06 relaxation, with a search for lower states, in our DFT code, 7 runs (72 atoms): 117 to 1,260 s each on 8 vCPUs (AMD EPYC, Intel Xeon).", "HSE06 band edges of the host in our DFT code (8 atoms): 15 s on 16 vCPUs (AMD EPYC).", "HSE06 relaxation of the host's own cell in our DFT code (8 atoms): 34 s on 8 vCPUs (AMD EPYC).", "HSE06 band edges of the host in our DFT code (8 atoms): 35 s on 8 vCPUs (Intel Xeon).", "DD-RSH-CAM single point, with a search for lower states, in our DFT code, 2 runs (72 atoms): 261 to 433 s each on 8 vCPUs (AMD EPYC, Intel Xeon).", "DD-RSH-CAM relaxation, with a search for lower states, in our DFT code, 7 runs (72 atoms): 179 to 1,792 s each on 8 vCPUs (AMD EPYC, Intel Xeon).", "DD-RSH-CAM band edges of the host in our DFT code (8 atoms): 25 s on 16 vCPUs (AMD EPYC).", "DD-RSH-CAM relaxation of the host's own cell in our DFT code (8 atoms): 42 s on 8 vCPUs (AMD EPYC).", "DD-RSH-CAM band edges of the host in our DFT code (8 atoms): 39 s on 8 vCPUs (AMD EPYC).", "HSE06 single point of a reference in our DFT code, 2 runs (1 to 2 atoms): 12 to 26 s each on 8 vCPUs (AMD EPYC).", "r²SCAN single point, with a search for lower states, in our DFT code, 4 runs (72 atoms): 29 to 58 s each on 8 vCPUs (AMD EPYC).", "r²SCAN single point of a reference in our DFT code, 2 runs (1 to 2 atoms): 3 to 5 s each on 8 vCPUs (AMD EPYC)."]}